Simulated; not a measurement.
{"formula": "Y3Ir2PtSn3", "space_group": "P-62m", "property": "plasma frequency and Fermi velocity", "method": {"name": "r²SCAN", "program": "The DFT code and BoltzTraP2 26.3.1", "known_error": "In our tests on 28 metals, its plasma frequencies missed the measured ones by 13% in the median and were mostly too high, most of all in the magnets Fe and FeSn, at 1.7 and 2.6 times the measured."}, "notes": ["BoltzTraP2 interpolated the bands from 612 irreducible k-points. The sums over the Fermi surface are at 300 K, without spin–orbit coupling. The plasma frequency is Drude's, unscreened. All electrons are taken to have one mean free path λ, which isn't calculated. Correlations that make electrons heavier are left out."], "values": {"plasma_frequency_eV": 3.72, "rms_fermi_velocity_1e5_m_per_s": 5.17, "resistivity_times_mean_free_path_1e-16_ohm_m2": 19.7, "lowest_plasma_frequency_eV": 2.63, "highest_plasma_frequency_eV": 5.25, "resistivity_times_mean_free_path_along_best_axis_1e-16_ohm_m2": 9.9, "resistivity_times_mean_free_path_along_worst_axis_1e-16_ohm_m2": 39.2}, "structure": {"cell": {"a": 7.477, "c": 3.95}, "sites": [["Y", "3f", 0.4057, 0, 0], ["Ir", "2d", "1/3", "2/3", 0.5], ["Pt", "1a", 0, 0, 0], ["Sn", "3g", 0.7359, 0, 0.5]], "relaxed_in": "r²SCAN", "starting_structure": "a calculated one from the Open Quantum Materials Database"}, "ground_state": {"method": "r²SCAN", "program": "dft", "energy_above_hull_meV_per_atom": 37, "magnetic_order": "none"}, "notes_on_the_results": {"notes": ["The plasma frequency is 2.63 eV in the ab plane and 5.25 along c, with a root mean square of 3.72. On their own k-mesh, these sums have 0.42 states per eV and atom at the Fermi level.", "The resistivity times λ is 39.2 × 10⁻¹⁶ Ω m² in the ab plane and 9.90 along c, with a harmonic mean of 19.7."]}, "run_times": {"this_property": ["r²SCAN single point with band energies, 2 runs (9 atoms, 270 k-points): 23 s (bands at 108 k-points) and 31 s (bands at 56 k-points) on 4 vCPUs (AMD EPYC).", "r²SCAN single point with band energies, 5 runs (9 atoms, 270 k-points): from 18 s (bands at 240 k-points) to 35 s (bands at 320 k-points) on 16 vCPUs (AMD EPYC), summing to 2.2 min.", "BoltzTraP2, band interpolation and Boltzmann transport, 4 runs (9 atoms, 6 bands): from 6 s (108 irreducible k-points) to 8 s (612 irreducible k-points) on 4 vCPUs (Intel Xeon), summing to 29 s.", "Together these used 41 vCPU-minutes."]}}